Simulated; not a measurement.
{"formula": "Pb2MnUO6", "space_group": "C2/m", "property": "band gap", "method": {"name": "HSE06, without phonons or spin–orbit coupling, but for the values that name the coupling", "program": "dft", "known_error": "In our tests on 44 magnetic insulators of 3d metals, HSE06 missed the measured gap, mostly an edge of absorption, by 0.7 eV on average, and was usually too wide."}, "notes": ["The least direct gap is taken within one spin.", "That is with the moments along c, and is only an estimate, since a magnet's band edges may be other states in the two methods.", "Coordinates of k are in the reciprocal axes of the conventional cell.", "The remaining notes are on the crystal's structure and ground state.", "r²SCAN+U can choose the wrong magnetic order, or give one to a crystal that really has none."], "values": {"band_gap_eV": 2.17, "gap_type": "indirect", "valence_top_at": "zone-boundary point k = (0.5, 0.5, 0)", "conduction_bottom_at": "zone-boundary point k = (1, 0, −0.5)", "least_direct_gap_eV": 2.26, "least_direct_gap_at": "zone-boundary point k = (0.5, 0.5, 0)", "band_gap_with_spin_orbit_eV": 2.08, "sizes_of_the_largest_moments_within_atomic_spheres_μB": {"Mn": 4.24, "U": 0.12}}, "structure": {"cell": {"a": 10.103, "b": 5.893, "c": 6.086, "beta": 125.89}, "sites": [["Pb", "4i", 0.254, 0, 0.795], ["Mn", "2a", 0, 0, 0], ["U", "2d", 0, 0.5, 0.5], ["O", "4i", 0.2643, 0, 0.344], ["O", "8j", 0.0576, 0.2505, 0.8049]], "relaxed_in": "r²SCAN+U (U = 1.7 eV on Mn and 1 eV on uranium)", "starting_structure": "a calculated one from the Alexandria database"}, "ground_state": {"method": "r²SCAN+U", "program": "dft", "energy_above_hull_meV_per_atom": 49, "band_gap_eV": 1.05, "band_gap_with_spin_orbit_eV": 0.96, "magnetic_order": "ferromagnetic"}, "notes_on_the_results": {"notes": ["Both edges belong to the majority spin.", "The gap with spin–orbit coupling is HSE06's, less the 0.09 eV that the coupling takes from the gap in r²SCAN+U on this structure.", "The coupling changes the ground state's gap by at most a third, and on average narrows its direct gaps by under a third of the least one, so the bands are taken not to be inverted by it."]}, "run_times": {"this_property": ["HSE06 single point with band energies (10 atoms, 48 k-points, bands at 6 k-points, spin-polarised): 2.6 min on 16 vCPUs (Intel Xeon)."]}}